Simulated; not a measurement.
{"formula": "CoNi2Zn", "space_group": "Cmmm", "property": "optical response and colour of a metal", "method": {"name": "r²SCAN", "program": "dft", "known_error": "In our tests on 21 metals, its reflectance near 633 nm missed the measured one by 4 percentage points in the median, but by 19 to 28 in copper, TiN and AuAl₂, and in an earlier test by 38 in VN."}, "notes": ["The spectrum is that of independent particles, without local fields or spin–orbit coupling. The free electrons' damping isn't calculated, but taken as 0.1 eV. The transitions between bands are smeared by 0.1 eV, and their lifetimes, which would smooth peaks and dips, are left out.", "A reflectance is a flat surface's at normal incidence, and the colour is that of its mirror reflection in daylight. They and ε are means over polarisations. The film is free-standing and has that mean ε, and the sunlight is AM1.5G. The sphere is far smaller than the wavelength, and a value for a range is a mean over photon energy.", "These are the figures of the magnetic order that is given, and can change much with that order. The plasma energy and colour can be far off if the moments are false.", "The lowest plasmon is taken as the first energy at which ε₁ rises through zero with an ε₂ under 2, or under 5 if that zero is sharp. The strongest peak of energy loss can lie far higher. Over 8 eV ε₁ often grazes zero, so the plasmon can be many eV wide, and another zero could have counted. Its energy hasn't been tested against measurement.", "The remaining notes are on the crystal's structure and ground state.", "r²SCAN puts the magnetic metals Cr, Fe and Co too low in energy beside many of their compounds, so one that has been made can seem unstable, most of all where that element is among its competing phases.", "r²SCAN can give a metal moments that are too large, or that the real one lacks, and can choose the wrong order."], "values": {"unscreened_plasma_energy_of_free_electrons_eV": 5.88, "least_unscreened_plasma_energy_over_polarisations_eV": 5.14, "polarisation_of_plasmon_and_onset": "along b", "lowest_plasmon_eV": 11.35, "interband_onset_eV": null, "reflectance_percent": {"450 nm": 59, "550 nm": 63, "633 nm": 65, "650 nm": 65}, "permittivity_at_633_nm": {"ε1": -9.7, "ε2": 21}, "interband_ε2": {"0.5 eV": 49, "0.75 eV": 58, "1 eV": 43, "1.25 eV": 32, "1.5 eV": 26, "2 eV": 20, "3 eV": 11, "5 eV": 6.8}, "plasmonic_quality_−ε1/ε2_at_633_nm": 0.47, "colour_CIELAB": {"L*": 84, "a*": -1, "b*": 4, "C*": 4}, "sunlight_absorbed_by_an_opaque_piece_percent": 32, "daylight_through_a_10_nm_film_percent": 22, "width_of_hyperbolic_range_eV": 0.0, "absorption_of_a_small_sphere_in_water_um2_per_um3": {"400 to 700 nm": 17, "700 to 1350 nm": 4.1}, "mean_interband_ε2_from_800_to_2500_nm": 42}, "structure": {"cell": {"a": 5.175, "b": 6.822, "c": 2.535}, "sites": [["Co", "2a", 0, 0, 0], ["Ni", "4f", 0.25, 0.25, 0.5], ["Zn", "2b", 0.5, 0, 0]], "relaxed_in": "r²SCAN", "starting_structure": "a calculated one from the Alexandria database"}, "ground_state": {"method": "r²SCAN", "program": "dft", "energy_above_hull_meV_per_atom": 69, "magnetic_order": "ferromagnetic"}, "notes_on_the_results": {"notes": ["The free electrons' plasma energy is 5.88 eV (5.1 along a, 6.4 along b and 6.0 along c). The plasmon is given for light polarised along b, where the crystal conducts best. That polarisation's ε₁ first rises through zero at 5.19 eV, but with an ε₂ of 6.2 that is too damped to count as a plasmon. The lowest zero that is sharp, or has little loss, is the plasmon at 11.35 eV.", "Up to 8 eV, the mean ε₂ of the transitions between bands has a local peak of 7.9 at 5.6 eV. For light polarised along b, the ε₂ of the transitions between bands is already over 1 at 0.3 eV, the lowest energy that is looked at, so no onset is given. A clear window, in which it stays under 1 just above the plasmon, is looked for only where the plasmon lies under 5 eV.", "The absorption of a small sphere of it in water has no strong, clear peak between 0.5 and 5 eV, but rises to 66 μm² per μm³ by 5 eV. The sphere's plasmon needs ε₁ near −3.5 and a small ε₂.", "From 4.43 eV to 4.81 eV, ε₁ is negative for one polarisation and positive for another, and that is the widest of several such stretches. But to count as hyperbolic it has to be larger in size than ε₂ in both, and no such range is 0.05 eV wide. Within that stretch it comes nearest at 4.56 eV, where ε is −0.69 + 7.0i along a, −1.3 + 6.3i along b and 0.53 + 7.1i along c."]}, "run_times": {"this_property": ["r²SCAN single point with independent-particle optics (4 atoms, 4,732 k-points, 2,366-point k-mesh for the optics, 67 bands, k·p interpolation between the k-points, spin-polarised): 67 s on 16 vCPUs (Intel Xeon)."]}}